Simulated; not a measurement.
{"formula": "In3Ga2Sn4", "space_group": "C2/c", "property": "Mössbauer parameters", "of": {"nucleus": "119Sn"}, "method": {"name": "r²SCAN", "program": "dft", "known_error": "In our tests its isomer shifts missed 27 measured ones by 0.12 mm/s on average, and its splittings were typically a quarter off, and too large for tin(II)."}, "notes": ["The parameters are for atoms at rest. Velocities are for the γ ray of 23.87 keV. The splitting has the sign of eQVzz, for the excited level's tabulated quadrupole moment Q of −132 mb (Stone, IAEA, INDC(NDS)-0833, 2021). A site's number counts its element's sites in the structure's order.", "The isomer shift is against CaSnO₃ or SnO₂, from the density at the nucleus by a straight line that is fitted to the measured shifts of 27 sites. How well it ranks similar crystals hasn't been tested.", "Spin–orbit coupling is left out, which can move the gradients at and beside In and Sn. In our tests it moved some heavy elements' by next to nothing, and Bi's in Bi₂Se₃ by over half.", "The remaining notes are on the crystal's structure and ground state.", "r²SCAN puts grey tin, the reference for Sn, about 0.1 eV per atom too far below white tin, the metal (against the real difference in Mehl et al., arXiv:2010.07168). So a metal's formation energy can be about 0.1 eV too high for each Sn atom, as our fit to measured intermetallics also finds, with a wide scatter. That changes its energy above the hull only where elemental Sn is a competing phase."], "caution": "The crystal's structure or ground state is in some doubt; see the notes after the results.", "structure": {"cell": {"a": 13.71, "b": 11.532, "c": 6.788, "beta": 117.33}, "sites": [["In", "4e", 0, -0.0381, 0.25], ["In", "8f", 0.0758, 0.4007, 0.0722], ["Ga", "8f", 0.2645, 0.1191, 0.4761], ["Sn", "8f", 0.0797, 0.202, 0.4989], ["Sn", "8f", 0.2401, 0.1242, 0.0494]], "relaxed_in": "r²SCAN", "starting_structure": "a calculated one from the Alexandria database"}, "values": {"sites": {"Sn1": {"isomer_shift_mm_per_s": 2.47, "quadrupole_splitting_mm_per_s": 1.16, "Vzz_1e21_V_per_m2": -13.7, "asymmetry": 0.3, "Vzz_axis": "towards a neighbouring Ga"}, "Sn2": {"isomer_shift_mm_per_s": 2.46, "quadrupole_splitting_mm_per_s": 0.94, "Vzz_1e21_V_per_m2": -10.3, "asymmetry": 0.8, "Vzz_axis": "at 26° to its shortest bond (to Ga)"}}, "mean_isomer_shift_mm_per_s": 2.47}, "ground_state": {"method": "r²SCAN", "program": "dft", "energy_above_hull_meV_per_atom": 101, "magnetic_order": "none"}, "notes_on_the_results": {"notes": ["By Löwdin's projections, Sn1's valence shell holds 1.43 s and 2.43 p electrons, of which the p orbital along the axis of Vzz holds 0.90 electrons, and the two across it 0.76 each on average; Sn2's valence shell holds 1.44 s and 2.40 p electrons, of which the p orbital along the axis of Vzz holds 0.86 electrons, and the two across it 0.77 each on average. These counts move charge from anions to cations, so they compare only between sites with like neighbours, and to about 0.03 electron. In our tests an imbalance of under 0.2 electron followed the gradient poorly. In a few test crystals an s electron was worth about +3.6 mm/s of shift, and a p electron −0.4.", "The remaining notes are on the crystal's structure and ground state.", "The crystal's relaxation moved far from the starting structure."]}, "run_times": {"this_property": ["r²SCAN single point with electric field gradients, 2 runs (18 atoms): 33 s (180 k-points) and 62 s (486 k-points) on 16 vCPUs (Intel Xeon).", "r²SCAN single point (18 atoms, 180 k-points): 44 s on 16 vCPUs (Intel Xeon).", "Together these used 37 vCPU-minutes."]}}